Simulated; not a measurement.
{"material": "amorphous Ti₀.₇Ga₀.₃O₁.₈₅ on Ge", "family": "amorphous insulators on silicon, germanium and other cubic channels", "design": {"channel": "Ge", "host": "Ti", "guest": "Ga", "share": 0.3, "nitrogen": 0}, "what": "one cell of amorphous Ti₀.₇Ga₀.₃O₁.₈₅", "formula": "Ga12Ti28O74", "method": "Quenched from the melt with the learned potential PET-MAD, which also gave the vibrations, and relaxed with its cell in r²SCAN (our DFT code). The gap with vibrations is from one snapshot, so its difference from the gap at rest is noisy. A gap is at Γ. It passes over one filled level for every 20 anions, and up to as many empty ones that are spread over fewer than ten atoms. The number of empty levels that are passed over is 3 in r²SCAN, 3 in HSE06, and in dielectric-dependent PBE0 3 at rest and 4 in the snapshot. So those four gaps may not all end on the same level. With 3 empty levels passed over in each, and the same filled ones, the gaps would be 3.46, 4.68, 5.27 and 5.17 eV. Our DFT code is version 0.2.0, and VASP is version 6.6.1, in our patched build r10. PET-MAD gives forces in two ways, as the gradient of its energy and by a quicker direct prediction, which needn't agree with it. This cell was quenched with the gradient, and the glasses in the method's own check against measurements with the direct forces. The optical permittivity is from r²SCAN in VASP.", "check_against_measurements": {"summary": "This method failed its check, against internal photoemission from one group on 12 channels and photoemission from seven groups on silicon. Between channels, a change in the insulator's conduction edge over the channel's valence edge was 0.68 eV off (root mean square), where 0.5 was allowed and predicting no change gives 0.70. A change of insulator was 0.69 eV off for electrons, against 0.64, and 0.87 for holes, against 0.92. Without silica, both were about twice as far off as predicting no change. Against internal photoemission, the conduction edges of insulators other than silica lay 0.5 eV too low on silicon, on average, and 0.5 eV too high on germanium. Barriers for holes were 0.7 eV too high on average, and Al₂O₃'s and HfO₂'s on silicon 0.9 to 2.3 eV too high. Nine of the alloy channels weren't compared, SiGe among them. The channel's gap, which the barrier for electrons subtracts, is unchecked, as are the density, the permittivity and the bonds.", "properties": {}}, "caveats": ["By our own rule, a cell is partly crystallised if its cations' strongest Bragg peak is over half a perfect crystal's. Glassy ones have 0.15 to 0.4 of it, and some lie between.", "The hybrid's gaps of these glasses can miss those of real films by about 2 eV either way. Silica's is 9.9 eV against a measured 8.9 (Afanas'ev and Stesmans, 2000)."], "quench_ps": 15.0, "partly_crystallised": false, "density_g_cm3": 3.625, "optical_permittivity_zz": 4.314, "gap_ev": {"r2scan": 3.458, "hse06": 4.678, "dielectric_dependent_pbe0": 5.268, "dielectric_dependent_pbe0_with_vibrations": 5.208}, "cations": {"Ga": {"anions_around": 4.167, "median_bond_angstrom": 1.849}, "Ti": {"anions_around": 4.964, "median_bond_angstrom": 1.905}}, "largest_force_left_ev_angstrom": 0.043, "structure_from_learned_potential": {"lattice_angstrom": [[11.581, 0.0, 0.0], [0.0, 11.581, 0.0], [0.0, 0.0, 11.581]], "sites_fractional": [["O", 0.4655, 0.8989, 0.5383], ["O", 0.7484, 0.258, 0.0303], ["O", 0.6523, 0.0814, 0.1914], ["Ti", 0.8175, 0.9659, 0.4983], ["Ga", 0.1708, 0.7448, 0.0891], ["O", 0.3253, 0.2698, 0.7493], ["O", 0.5103, 0.7882, 0.2517], ["Ti", 0.1596, 0.0103, 0.0862], ["Ti", 0.4125, 0.622, 0.1119], ["O", 0.2878, 0.8354, 0.3836], ["Ga", 0.4245, 0.8547, 0.6827], ["O", 0.9721, 0.5452, 0.5745], ["O", 0.0583, 0.1059, 0.0308], ["Ga", 0.0716, 0.2479, 0.9673], ["Ti", 0.0143, 0.0941, 0.3101], ["Ga", 0.4063, 0.3009, 0.3947], ["Ti", 0.0479, 0.0843, 0.5716], ["O", 0.3499, 0.0789, 0.8896], ["Ti", 0.5714, 0.5592, 0.3577], ["O", 0.4891, 0.4311, 0.4328], ["O", 0.2967, 0.9208, 0.7432], ["O", 0.423, 0.6929, 0.6762], ["Ti", 0.5938, 0.5354, 0.8982], ["Ti", 0.1604, 0.4842, 0.0156], ["O", 0.7731, 0.1711, 0.7612], ["O", 0.3083, 0.5166, 0.0623], ["O", 0.44, 0.5, 0.8233], ["Ga", 0.5265, 0.0554, 0.5009], ["O", 0.0687, 0.7638, 0.4753], ["Ti", 0.7754, 0.1207, 0.1174], ["O", 0.1676, 0.8772, 0.9903], ["O", 0.8215, 0.8444, 0.3923], ["O", 0.789, 0.3537, 0.5882], ["O", 0.3255, 0.3077, 0.2501], ["O", 0.1154, 0.3902, 0.6256], ["Ti", 0.8368, 0.4022, 0.9989], ["Ti", 0.5674, 0.6532, 0.6085], ["O", 0.9357, 0.8522, 0.9091], ["O", 0.0932, 0.9681, 0.2263], ["O", 0.0993, 0.6238, 0.0214], ["O", 0.5241, 0.8805, 0.8148], ["O", 0.9954, 0.2275, 0.5573], ["O", 0.7108, 0.6219, 0.2915], ["Ti", 0.1385, 0.8558, 0.3683], ["O", 0.9043, 0.7658, 0.1361], ["O", 0.4419, 0.0875, 0.6445], ["O", 0.9333, 0.9778, 0.6279], ["O", 0.6829, 0.027, 0.5237], ["O", 0.9013, 0.1196, 0.2045], ["O", 0.1056, 0.0081, 0.4347], ["Ti", 0.0366, 0.6808, 0.6088], ["Ti", 0.9456, 0.3821, 0.548], ["O", 0.4752, 0.2655, 0.0582], ["O", 0.9218, 0.6176, 0.3093], ["Ti", 0.8098, 0.7508, 0.2657], ["O", 0.6414, 0.5277, 0.5432], ["O", 0.2143, 0.3044, 0.0259], ["O", 0.6049, 0.3605, 0.8572], ["O", 0.9003, 0.0734, 0.4227], ["Ga", 0.7385, 0.0508, 0.8511], ["Ti", 0.2181, 0.4752, 0.5481], ["O", 0.1204, 0.7407, 0.2439], ["Ga", 0.4759, 0.9954, 0.9257], ["O", 0.1593, 0.5148, 0.4003], ["O", 0.2877, 0.0894, 0.1266], ["O", 0.4972, 0.9396, 0.0679], ["O", 0.1882, 0.6143, 0.6413], ["O", 0.0836, 0.8099, 0.7317], ["O", 0.475, 0.5504, 0.2422], ["O", 0.2791, 0.7012, 0.8605], ["O", 0.5098, 0.6812, 0.4507], ["O", 0.7301, 0.5121, 0.9819], ["Ti", 0.309, 0.5871, 0.7661], ["Ti", 0.8267, 0.8432, 0.0236], ["Ti", 0.178, 0.3611, 0.3103], ["Ti", 0.5734, 0.9294, 0.1987], ["O", 0.7182, 0.8552, 0.1727], ["O", 0.5774, 0.3241, 0.6506], ["Ga", 0.0752, 0.5934, 0.2864], ["Ti", 0.6276, 0.3712, 0.5036], ["O", 0.6311, 0.6272, 0.7747], ["Ga", 0.4461, 0.3709, 0.7264], ["O", 0.0831, 0.229, 0.8164], ["Ga", 0.1778, 0.3375, 0.7641], ["O", 0.8373, 0.3821, 0.834], ["O", 0.0044, 0.3899, 0.9984], ["O", 0.9306, 0.3976, 0.3972], ["Ga", 0.5971, 0.248, 0.9671], ["Ti", 0.319, 0.0995, 0.7318], ["O", 0.3234, 0.7451, 0.1191], ["Ti", 0.3323, 0.2382, 0.1026], ["O", 0.7979, 0.0125, 0.9988], ["O", 0.3529, 0.4681, 0.6277], ["O", 0.5228, 0.2109, 0.4456], ["O", 0.5233, 0.6249, 0.0002], ["O", 0.8914, 0.7347, 0.6753], ["O", 0.2613, 0.334, 0.4532], ["O", 0.691, 0.4127, 0.3575], ["Ti", 0.6593, 0.7952, 0.7942], ["O", 0.7174, 0.7707, 0.9392], ["O", 0.763, 0.9184, 0.7698], ["O", 0.5047, 0.9781, 0.3475], ["Ti", 0.8268, 0.4821, 0.3], ["Ti", 0.735, 0.3163, 0.7411], ["Ga", 0.2005, 0.8352, 0.8344], ["O", 0.1244, 0.4648, 0.1965], ["O", 0.2018, 0.4746, 0.8469], ["O", 0.5962, 0.1012, 0.9036], ["Ti", 0.4464, 0.8289, 0.389], ["O", 0.0937, 0.2296, 0.3014], ["O", 0.6482, 0.7798, 0.6276], ["O", 0.178, 0.0931, 0.6506], ["O", 0.8481, 0.4283, 0.1625], ["Ti", 0.9308, 0.8598, 0.7506]]}, "structure_after_r2scan": {"lattice_angstrom": [[11.603, 0.062, -0.028], [0.062, 11.503, -0.047], [-0.028, -0.047, 11.537]], "sites_fractional": [["O", 0.4657, 0.8986, 0.5414], ["O", 0.7471, 0.2599, 0.0278], ["O", 0.6531, 0.0858, 0.1961], ["Ti", 0.8182, 0.9661, 0.503], ["Ga", 0.1707, 0.7435, 0.0899], ["O", 0.326, 0.2714, 0.7528], ["O", 0.5132, 0.7927, 0.2542], ["Ti", 0.1503, 0.0101, 0.0904], ["Ti", 0.4097, 0.6167, 0.1097], ["O", 0.2857, 0.8414, 0.3819], ["Ga", 0.4258, 0.8519, 0.6852], ["O", 0.9718, 0.5442, 0.575], ["O", 0.0518, 0.1055, 0.0271], ["Ga", 0.0667, 0.2473, 0.963], ["Ti", 0.0088, 0.0986, 0.316], ["Ga", 0.4077, 0.2984, 0.3854], ["Ti", 0.0528, 0.0835, 0.5781], ["O", 0.3563, 0.0876, 0.8951], ["Ti", 0.5732, 0.5583, 0.3578], ["O", 0.4885, 0.4288, 0.4264], ["O", 0.3023, 0.9237, 0.7507], ["O", 0.4217, 0.6907, 0.6759], ["Ti", 0.5891, 0.5374, 0.8986], ["Ti", 0.1574, 0.4826, 0.011], ["O", 0.7775, 0.1735, 0.7654], ["O", 0.3066, 0.5117, 0.059], ["O", 0.4377, 0.5001, 0.8251], ["Ga", 0.5277, 0.0551, 0.5044], ["O", 0.0694, 0.7639, 0.4769], ["Ti", 0.7741, 0.1239, 0.1193], ["O", 0.1689, 0.8778, 0.9938], ["O", 0.8234, 0.8427, 0.3973], ["O", 0.7887, 0.3496, 0.583], ["O", 0.3247, 0.3032, 0.2424], ["O", 0.1181, 0.3879, 0.6214], ["Ti", 0.8329, 0.4045, 0.9979], ["Ti", 0.5662, 0.6504, 0.6059], ["O", 0.9389, 0.8551, 0.9137], ["O", 0.0835, 0.9701, 0.2308], ["O", 0.0988, 0.6249, 0.0183], ["O", 0.5275, 0.8778, 0.816], ["O", 0.9986, 0.2248, 0.5504], ["O", 0.712, 0.6225, 0.2935], ["Ti", 0.1354, 0.8572, 0.3694], ["O", 0.9041, 0.7615, 0.1373], ["O", 0.4465, 0.0924, 0.646], ["O", 0.9364, 0.9792, 0.631], ["O", 0.6828, 0.0262, 0.5306], ["O", 0.9008, 0.1291, 0.2059], ["O", 0.102, 0.0096, 0.4394], ["Ti", 0.0376, 0.68, 0.6098], ["Ti", 0.9458, 0.3812, 0.5473], ["O", 0.4749, 0.2624, 0.0575], ["O", 0.9226, 0.6175, 0.3128], ["Ti", 0.8103, 0.7504, 0.2686], ["O", 0.6372, 0.5251, 0.5383], ["O", 0.2102, 0.3015, 0.021], ["O", 0.6004, 0.3596, 0.8541], ["O", 0.8909, 0.0739, 0.422], ["Ga", 0.7423, 0.0513, 0.8524], ["Ti", 0.2214, 0.4715, 0.5449], ["O", 0.1186, 0.7415, 0.2443], ["Ga", 0.4792, 0.9949, 0.9264], ["O", 0.1628, 0.5144, 0.3968], ["O", 0.28, 0.0864, 0.127], ["O", 0.4986, 0.9426, 0.0708], ["O", 0.1884, 0.6125, 0.6405], ["O", 0.0878, 0.8132, 0.7327], ["O", 0.4795, 0.5495, 0.2378], ["O", 0.2799, 0.7011, 0.8623], ["O", 0.5077, 0.6819, 0.4493], ["O", 0.7213, 0.5112, 0.9885], ["Ti", 0.307, 0.5865, 0.765], ["Ti", 0.8274, 0.8415, 0.026], ["Ti", 0.1794, 0.3601, 0.3048], ["Ti", 0.5754, 0.9328, 0.2019], ["O", 0.7206, 0.8574, 0.1754], ["O", 0.5791, 0.3254, 0.6475], ["Ga", 0.0751, 0.5934, 0.2857], ["Ti", 0.6248, 0.3611, 0.4961], ["O", 0.6305, 0.6245, 0.7742], ["Ga", 0.449, 0.369, 0.729], ["O", 0.0781, 0.2289, 0.8107], ["Ga", 0.1765, 0.3355, 0.762], ["O", 0.8312, 0.3924, 0.8304], ["O", 0.0014, 0.3921, 0.9933], ["O", 0.9319, 0.3965, 0.3959], ["Ga", 0.5958, 0.248, 0.9648], ["Ti", 0.3249, 0.102, 0.735], ["O", 0.3217, 0.7414, 0.1264], ["Ti", 0.3304, 0.2316, 0.093], ["O", 0.797, 0.0122, 0.0023], ["O", 0.3548, 0.4659, 0.6277], ["O", 0.528, 0.2129, 0.4439], ["O", 0.5179, 0.6323, 0.9971], ["O", 0.8953, 0.7347, 0.679], ["O", 0.2651, 0.3323, 0.4485], ["O", 0.6925, 0.4118, 0.3554], ["Ti", 0.6636, 0.7924, 0.7929], ["O", 0.7221, 0.766, 0.9388], ["O", 0.7656, 0.9179, 0.7697], ["O", 0.504, 0.9826, 0.3512], ["Ti", 0.8276, 0.4825, 0.3004], ["Ti", 0.7349, 0.3179, 0.7377], ["Ga", 0.2036, 0.8375, 0.8376], ["O", 0.1217, 0.4643, 0.1933], ["O", 0.1985, 0.4746, 0.8444], ["O", 0.5989, 0.0996, 0.9027], ["Ti", 0.4447, 0.8318, 0.3897], ["O", 0.0952, 0.2298, 0.3001], ["O", 0.6508, 0.7756, 0.6273], ["O", 0.1854, 0.0957, 0.6529], ["O", 0.8495, 0.429, 0.1615], ["Ti", 0.9347, 0.8613, 0.755]]}, "run_times": ["r²SCAN and HSE06 on the channel's crystal in our DFT code (8 atoms): 44 s on 16 vCPUs (Intel Xeon).", "melt and quench of the insulator on the channel with PET-MAD, 10 runs (238 atoms): 566 to 1,295 s each on 16 vCPUs (AMD EPYC, Intel Xeon).", "r²SCAN relaxation of the stack in our DFT code, 10 runs (238 atoms): 259 to 863 s each on 16 vCPUs (AMD EPYC, Intel Xeon).", "melt, quench and vibrations of the glass with PET-MAD, on its energy's gradient, 6 runs (114 atoms): 4,845 to 5,196 s each on 4 vCPUs (AMD EPYC).", "r²SCAN relaxation of the glass in our DFT code, 6 runs (114 atoms): 196 to 610 s each on 16 vCPUs (AMD EPYC).", "levels of the glass in our DFT code, once with HSE06 and twice with dielectric-dependent PBE0, 6 runs (114 atoms): 370 to 831 s each on 16 vCPUs (AMD EPYC, Intel Xeon)."]}